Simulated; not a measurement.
{"fragment": "cyclo[C(CCH2)CHCHCHCH]", "formula": "C7H6", "covered_by": "Si*, 16 in the cell, or 15.3 a nm²", "face": "δ-Ni₂Si(100)", "about": "Part of a network of reactions for the thermal atomic layer deposition of Ni2Si on itself. The slab was cut from the crystal at rev-vdW-DF2's lattice (a = 5.016, b = 3.715, c = 7.040 Å), and is 6.9 Å thick, with its lowest 44% of atoms held and Ni outermost. In rev-vdW-DF2 it had the lowest surface energy, by only 1 to 3%, of 57 endings of 9 low-index faces that aren't polar, each in its smallest cell, at chemical potentials midway between those of the film's equilibria with its two neighbouring solids. In rev-vdW-DF2's tests of this slab with Cl, CO and an adatom, a finer k-mesh than the energies' moved an energy of adsorption by up to 0.007 eV (0.5%), a wider cell (where the site was the same) by 0.009 eV (0.7%), and more held layers by 0.07 eV (5.0%), where the percentages are of those energies' mean size. The film is taken to be this form of the crystal, though it may grow in another, or be amorphous.", "method": "Plane-wave PAW DFT in our DFT code. rev-vdW-DF2 made the structures and vibrations, from starts that learned potentials proposed, and r²SCAN+rVV10, optB88-vdW and RPBE are single points on those structures. optB88-vdW is close kin to rev-vdW-DF2, so their agreement shows little. RPBE has no dispersion, so it binds large fragments too weakly, to the slab and to each other. A star marks what is adsorbed. Energies are electronic, with no zero-point energy unless they say so. PET-MAD ran with D3 dispersion. The slab is Ni48Si24, with its lowest 32 atoms held, in a cell of 1.05 nm² by 27.5 Å, with a dipole correction. Its k-mesh is 2×2 shifted for structures and 3×3 for energies, which are extrapolated from a Gaussian smearing of 0.2 eV. Each energy had a search for lower electronic states. rev-vdW-DF2's also tested for a magnet, and the other methods have spin only where it found one. In a bond or a structure the slab's atoms are marked (s) and the layer's (l), and z is from the slab's highest atom under the layer alone. Atoms count as bonded within 1.22 times the sum of their covalent radii plus 0.1 Å, and hollows of different stacking aren't told apart. Wavenumbers are with the slab held still, so by the reduced mass the stretch of a bond to one of its atoms is too low, by up to about half where that atom is much the lighter. The layer is held still too, so the stretch of a heavy atom's bond to one of its light atoms can be several times too low. The layer serves as the surface. Its atoms stay near their places in the lowest arrangement found in which all touch the slab, and none of the slab's moves by over about 1.8 Å. Each energy is taken against that layer alone. Whatever the equation names is added to the whole layer. Whether such a layer would form, or last at a process's temperature, isn't tested here.", "the_layer_alone_in_rev-vdW-DF2": {"copies_by_their_bonds": {"Si to 3 Ni and 2 Si": 5, "Si to 1 Ni": 4, "Si to 2 Ni": 3, "Si to 2 Ni and 1 Si": 2, "Si to 3 Ni and 3 Si": 1, "Si to 3 Ni": 1}, "contacts_of_bonding_length_between_copies": {"Si–Si": 23}}, "known_errors": ["Against 9 binding energies of H, O and small molecules on Ru, Rh and Ir, derived from measurements, the mean absolute error was 0.33 eV (29% of the mean size) in rev-vdW-DF2, 0.49 (43%) in r²SCAN+rVV10, 0.33 (29%) in optB88-vdW and 0.29 (25%) in RPBE. In rev-vdW-DF2, all of them were too strong. RPBE's error is mostly that of NH₃ and two alkanes, which it binds too weakly or not at all. In rev-vdW-DF2, 7 differences between them of over 0.2 eV (0.61 on average) were 25% off, and 100% had the right sign. So rev-vdW-DF2 missed our pass mark (0.2 eV and 25%, with differences under 50% off and 85% right in sign). Trends between faces are barely tested. No measured case had a halogen, a precursor or a large ligand, or was on Mo or a compound.", "That check is of clean faces. Among spectators only two values were checked, water's binding among O on Ru and CO's barrier to burning among O on Rh (with 0.44 of a layer, against the measured 0.5), and the mean absolute error was 0.18 eV (20% of the mean size) in rev-vdW-DF2, 0.33 (37%) in r²SCAN+rVV10, 0.18 (21%) in optB88-vdW and 0.27 (30%) in RPBE. These are too few for a pass.", "A lower arrangement may exist. A fragment that is no step's reactant has seldom had such a start.", "Of 161 random states and tops on covered faces, a search twice as long from another seed found one lower by over 0.1 eV for 29 (18%), by 1.12 eV at most, and only a higher one for 25. It found one for 1 of the 2 that had none.", "In 14 random cases with no spin in the narrower cells, VASP's r²SCAN+rVV10 gave the saddles' heights over their two ends within 0.008 eV of this program's on average (1.0% of their mean size), and 0.04 eV at worst."], "search": "The learned potential PET-MAD relaxed 112 starts, and then 96 changes to the lowest. Another learned potential relaxed the lowest again, with more starts. DFT relaxed 5 of the proposed structures.", "reaction": "cyclo[C(CCH2)CHCHCHCH](g) → cyclo[C(CCH2)CHCHCHCH]*", "its_energy_eV": {"covered": {"rev-vdW-DF2": -2.41, "r²SCAN+rVV10": -2.66, "optB88-vdW": -2.32, "RPBE": -0.9, "range": "1.76 eV, 85% of their mean size (0.34 eV without RPBE)", "signs": "agree"}, "clean": {"rev-vdW-DF2": -3.0, "r²SCAN+rVV10": -3.34, "optB88-vdW": -2.8, "RPBE": -1.36}}, "rise_from_the_clean_face_eV": {"rev-vdW-DF2": 0.59, "r²SCAN+rVV10": 0.67, "optB88-vdW": 0.48, "RPBE": 0.46, "range": "0.21 eV, 38% of their mean size (0.19 eV without RPBE)", "signs": "agree"}, "in_rev-vdW-DF2": {"bonded": "C to 1 Si (×4)", "bonded_on_the_clean_face": "C to 1 Ni (×5); C to 2 Ni", "bonds_to_the_slab_Å": {"C1–Si(l)": [1.93], "C4–Si(l)": [1.9], "C6–Si(l)": [1.89], "C8–Si(l)": [1.99]}, "own_bonds_Å": {"C1–C4": 1.5, "C4–C5": 1.36, "C5–C6": 1.52, "C6–C8": 1.55, "C8–C10": 1.49, "C5–C12": 1.46, "C10–C12": 1.35}, "bader_charge_e": -2.45, "bader_charges_e": {"C1": -0.61, "C4": -0.69, "C5": -0.02, "C6": -0.65, "C8": -0.55, "C10": -0.04, "C12": -0.04}, "work_function_eV": {"the_layer_alone": 4.84, "with_it": 4.31}, "structure_Å": "C1 0.00 0.00 3.09; H2 0.99 0.45 2.89; H3 -0.01 -0.37 4.12; C4 -1.13 0.92 2.75; C5 -2.25 0.96 3.52; C6 -3.53 1.75 3.30; H7 -3.48 2.68 3.90; C8 -4.62 0.80 3.88; H9 -5.50 1.32 4.27; C10 -3.86 -0.01 4.87; H11 -4.34 -0.67 5.59; C12 -2.53 0.09 4.67; H13 -1.77 -0.47 5.21; Si(l) -0.30 -1.43 1.84; Si(l) -0.93 1.59 0.98; Si(l) -4.11 2.12 1.54; Si(l) -5.35 -0.36 2.43"}, "doubts": ["Some of these results are doubtful; see the notes after them."], "notes_on_the_results": {"doubts": ["cyclo[C(CCH2)CHCHCHCH]* moves an atom of the slab or the layer by 0.98 Å, so it doesn't simply lie on the face as that was cut."]}, "run_times": ["a search for a fragment's layers with the learned potential PET-MAD (97 atoms): 3,870 s on 16 vCPUs (AMD EPYC).", "anneals by molecular dynamics, and relaxations with a learned potential, and not DFT (88 atoms): 92 s on one shared H100.", "relaxations with a learned potential, and not DFT, 2 runs (88 to 101 atoms): 1 to 29 s each on one shared H100.", "rev-vdW-DF2 relaxation of a slab in our DFT code, 10 runs (88 to 101 atoms): 44 to 689 s each on 16 vCPUs (AMD EPYC, Intel Xeon).", "rev-vdW-DF2 single point on a slab in our DFT code, with a search for lower electronic states, 4 runs (88 to 101 atoms): 26 to 422 s each on 16 vCPUs (AMD EPYC, Intel Xeon).", "a search for a fragment's poses with the learned potential PET-MAD (101 atoms): 1,372 s on 16 vCPUs (Intel Xeon).", "r²SCAN+rVV10 single point on a slab in our DFT code, with a search for lower electronic states, 2 runs (88 to 101 atoms): 171 to 230 s each on 16 vCPUs (AMD EPYC).", "optB88-vdW single point on a slab in our DFT code, with a search for lower electronic states, 2 runs (88 to 101 atoms): 94 to 98 s each on 16 vCPUs (AMD EPYC, Intel Xeon).", "RPBE single point on a slab in our DFT code, with a search for lower electronic states, 2 runs (88 to 101 atoms): 87 to 99 s each on 16 vCPUs (Intel Xeon).", "rev-vdW-DF2 force constants of an adsorbate by finite differences in our DFT code, 3 runs (101 atoms): 535 to 1,551 s each on 16 vCPUs (Intel Xeon)."]}